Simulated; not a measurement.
{"formula": "RbBaSb", "space_group": "P6_3/mmc", "property": "band gap", "method": {"name": "HSE06, without phonons or spin–orbit coupling, but for the values that name the coupling", "program": "dft", "known_error": "In our tests on 27 semiconductors to which it gave under 1 eV, HSE06 missed the measured gap by 0.2 eV on average."}, "notes": ["The change that spin–orbit coupling makes to the gap is from HSE06 made self-consistent with it."], "values": {"band_gap_eV": 0.87, "gap_type": "indirect", "valence_top_at": "Γ", "conduction_bottom_at": "K", "least_direct_gap_eV": 1.14, "least_direct_gap_at": "Γ", "band_gap_with_spin_orbit_eV": 0.83, "least_direct_gap_with_spin_orbit_eV": 1.1}, "structure": {"cell": {"a": 6.07, "c": 7.444}, "sites": [["Rb", "2a", 0, 0, 0], ["Ba", "2c", "1/3", "2/3", 0.25], ["Sb", "2d", "1/3", "2/3", 0.75]], "relaxed_in": "r²SCAN+rVV10", "starting_structure": "a calculated one from the Alexandria database"}, "ground_state": {"method": "r²SCAN+rVV10", "program": "dft", "energy_above_hull_meV_per_atom": 0, "band_gap_eV": 0.7, "band_gap_with_spin_orbit_eV": 0.67, "magnetic_order": "none"}, "run_times": {"this_property": ["HSE06 single point with band energies (6 atoms, 100 k-points, bands at 2 k-points): 23 s on 16 vCPUs (Intel Xeon).", "HSE06 single point (6 atoms, 3×3×3 k-mesh): 11 s on 16 vCPUs (Intel Xeon).", "HSE06+SOC single point (6 atoms, 3×3×3 k-mesh): 38 s on 16 vCPUs (Intel Xeon).", "Together these used 19 vCPU-minutes."]}}